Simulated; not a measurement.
{"subject": "Segregation of Cl to the coincidence interface of Cu(111) with bcc Ta(110)", "series": ["Guests at the coincidence interface of Cu(111) with bcc Ta(110), in which the guest changes", "Cl at the interfaces of Cu (fcc), in which the other material or the faces that meet changes"], "method": "Plane-wave PAW r²SCAN, at a cutoff of 450 eV, with no spin–orbit coupling, zero-point energy or entropy. The periodic cell has 138 sites and one guest for every 0.78 nm² of the interface, 8.8 Å from its images. Its size is fixed, and its second interface, whose atoms are held, is 14.7 Å away across the Cu. The learned potential PET-MAD proposed forms at the interface from 104 starts. r²SCAN relaxed 8 of those forms, mostly the likeliest to be lowest. The perfect crystal, in a cell of 108 sites, was searched likewise. The starts had the guest both on sites and in holes, and an atom that it replaces goes to the perfect crystal. A guest beside a vacancy wasn't tried, and a large one may lie lower there. Nor was it tried on the sites of the Ta or inside that, where it may lie lower. Relaxations ran to 0.015 eV/Å, looser than the program's default, on 5 k-points with a Gaussian smearing of 0.25 eV. Each energy is a single point on 31 k-points, at a smearing of 0.15 eV, with a search for lower electronic states, extrapolated to no smearing. In those the program solves a few k-points and interpolates to the rest, which isn't its default, and the search's trials take a coarser mesh. The other cells' meshes are about as dense. The other methods are such single points on r²SCAN's lowest structures, scaled to their own volume of Cu: PBEsol (390 eV, lengths × 0.9964) and RPBE (390 eV, lengths × 1.0269). Neighbours are an element's atoms up to 1.25 times as far as its nearest. A segregation energy is a form's energy less that of the guest's lowest form in the perfect crystal, so a negative one means that the interface binds it. Whether the guest would dissolve or precipitate isn't tested.", "known_errors": "In our tests on 6 cases at interfaces, twice the area moved the lowest segregation energy by 0.04 eV on average (8% of the mean size, and at most 0.11 eV), and the change in the work of separation by 0.07 eV on average (8% of the mean size, and at most 0.18 eV). Harder searches on other potentials found a form over 0.05 eV lower, in the bulk or at the interface, in none of 20 random cases, and on the faces in 4 of 20. None of those tests had a compound wire or SiO2. ", "lab_check": "Too few measurements could be compared to pass or fail our segregation energies at interfaces. Against the only one, a loosely measured enthalpy at Al's interface with Al₂O₃, r²SCAN bound the guest too weakly, by 57% of the measured size.", "clean_interface": {"method": "r²SCAN", "surface_cells_of_wire_and_partner": [14, 10], "angle_between_their_shortest_lattice_vectors_deg": 10.2, "wire_strain_percent": 0, "partner_principal_strains_percent": [3.1, -2.7], "wire_thickness_A": 14.7, "partner_thickness_A": 9.2, "wire_atoms_in_a_full_layer": 14, "wire_atoms_added_at_the_interface": 0, "wires_outer_layers": [{"atoms": 14, "spacing_from_the_partners_first_layer_A": 2.31}], "pairs_across_the_interface": {"Cu-Ta": {"shortest_A": 2.53, "within_3.62_A": {"pairs_per_nm2": 58.1, "mean_A": 2.99}}}, "work_of_separation_J_m2": 3.49, "work_of_parting_one_layer_within_the_wire_J_m2": 3.08, "found_by": "learned potentials' searches over translations and the number of the wire's atoms, with the lowest forms relaxed in r²SCAN. The orientation and termination were chosen, and the interface was kept sharp."}, "in_the_perfect_crystal": [{"form": "in place of Cu", "r²SCAN": {"site_without_the_guest": {"neighbours": "12 Cu at a mean 2.53 Å", "Voronoi_volume_A3": 11.4}, "guest_to_neighbours_A": {"Cu": [2.61, 2.61, 2.61, 2.61, 2.61, 2.61, 2.61, 2.61, 2.61, 2.61, 2.61, 2.62]}, "guest_Voronoi_volume_A3": 12.6, "largest_move_of_the_host_A": 0.09, "guest_Bader_charge_e": -0.61}}], "at_the_interface": [{"form": "in place of Cu, 0.5 Å from the plane", "such_places_per_nm2": 1.29, "r²SCAN": {"site_without_the_guest": {"neighbours": "9 Cu at a mean 2.56 Å and 3 Ta at a mean 2.91 Å", "Voronoi_volume_A3": 13.0}, "guest_off_that_site_A": 0.76, "guest_to_neighbours_A": {"Cu": [2.32, 2.4, 2.77, 2.88], "Ta": [2.41, 2.53, 2.56]}, "guest_Voronoi_volume_A3": 14.5, "largest_move_of_the_host_A": 0.24, "guest_Bader_charge_e": -0.81, "segregation_energy_eV": -1.04}}, {"form": "in place of Cu, 0.4 Å from the plane", "such_places_per_nm2": 1.29, "r²SCAN": {"site_without_the_guest": {"neighbours": "9 Cu at a mean 2.60 Å and 4 Ta at a mean 2.97 Å", "Voronoi_volume_A3": 13.2}, "guest_off_that_site_A": 0.69, "guest_to_neighbours_A": {"Ta": [2.39, 2.49, 2.72, 2.84], "Cu": [2.39, 2.4, 2.86, 2.94]}, "guest_Voronoi_volume_A3": 14.5, "largest_move_of_the_host_A": 0.22, "guest_Bader_charge_e": -0.81, "segregation_energy_eV": -1.01}}, {"form": "in place of Cu, 0.4 Å from the plane (the roomiest site)", "such_places_per_nm2": 1.29, "r²SCAN": {"site_without_the_guest": {"neighbours": "9 Cu at a mean 2.60 Å and 4 Ta at a mean 2.98 Å", "Voronoi_volume_A3": 13.2}, "guest_off_that_site_A": 0.7, "guest_to_neighbours_A": {"Cu": [2.37, 2.39, 2.82], "Ta": [2.39, 2.51, 2.67, 2.92]}, "guest_Voronoi_volume_A3": 14.5, "largest_move_of_the_host_A": 0.22, "guest_Bader_charge_e": -0.81, "segregation_energy_eV": -1.01}}, {"form": "in place of Cu, 0.5 Å from the plane", "such_places_per_nm2": 1.29, "r²SCAN": {"site_without_the_guest": {"neighbours": "9 Cu at a mean 2.57 Å and 3 Ta at a mean 2.89 Å", "Voronoi_volume_A3": 13.1}, "guest_off_that_site_A": 0.75, "guest_to_neighbours_A": {"Cu": [2.34, 2.42, 2.8, 2.86], "Ta": [2.41, 2.53, 2.54]}, "guest_Voronoi_volume_A3": 14.6, "largest_move_of_the_host_A": 0.26, "guest_Bader_charge_e": -0.81, "segregation_energy_eV": -1.01}}, {"form": "in place of Cu, 0.5 Å from the plane", "such_places_per_nm2": 1.29, "r²SCAN": {"site_without_the_guest": {"neighbours": "9 Cu at a mean 2.52 Å and 2 Ta at a mean 2.74 Å", "Voronoi_volume_A3": 12.5}, "guest_off_that_site_A": 0.93, "guest_to_neighbours_A": {"Cu": [2.29, 2.46, 2.68, 2.71], "Ta": [2.43, 2.45, 2.63]}, "guest_Voronoi_volume_A3": 14.2, "largest_move_of_the_host_A": 0.44, "guest_Bader_charge_e": -0.81, "segregation_energy_eV": -0.92}}, {"form": "in place of Cu, 0.5 Å from the plane", "such_places_per_nm2": 1.29, "r²SCAN": {"site_without_the_guest": {"neighbours": "9 Cu at a mean 2.53 Å and 2 Ta at a mean 2.75 Å", "Voronoi_volume_A3": 12.5}, "guest_off_that_site_A": 0.9, "guest_to_neighbours_A": {"Cu": [2.29, 2.48, 2.68, 2.77], "Ta": [2.44, 2.44, 2.62]}, "guest_Voronoi_volume_A3": 14.4, "largest_move_of_the_host_A": 0.36, "guest_Bader_charge_e": -0.81, "segregation_energy_eV": -0.9}}, {"form": "in place of Cu, 3.4 Å from the plane (the tightest site)", "such_places_per_nm2": 1.29, "r²SCAN": {"site_without_the_guest": {"neighbours": "12 Cu at a mean 2.52 Å", "Voronoi_volume_A3": 11.2}, "guest_to_neighbours_A": {"Cu": [2.46, 2.47, 2.52, 2.53, 2.54, 2.56, 2.6, 2.66, 2.67, 2.72, 2.72, 2.74]}, "guest_Voronoi_volume_A3": 12.3, "largest_move_of_the_host_A": 0.11, "guest_Bader_charge_e": -0.61, "segregation_energy_eV": -0.02}}], "lowest_form": {"segregation_energy_eV": {"r²SCAN": -1.04, "PBEsol": -1.03, "RPBE": -1.0}, "agreement": "The methods agree on the sign. In r²SCAN, PBEsol and RPBE the interface binds the guest. They span 0.04 eV, or 4% of the largest."}, "cohesion": {"method": "The cell is parted between its two materials by 13 Å of vacuum, with a dipole correction, and relaxed. The change in the work of separation is the guest's energy on the faces less that in its lowest form at the interface (Rice and Wang's measure), so a positive one strengthens it and a negative one embrittles it. This is ideal brittle parting, with no plasticity, and it matters only as far as the guest gathers there. r²SCAN relaxed 4 of the potential's forms on the faces. The two materials stay joined at the cell's second interface.", "lab_check": "This sort missed its lab check, of the sign of a guest's effect on adhesion. With the guest in the lowest form that counted on either face, r²SCAN (in some cases r²SCAN+rVV10) had the right sign in 12 of 13 cases where it lowers a measured adhesion, and in 6 of 11 where it raises one (3 of 11 before we found values on oxides' faces unsound, and stopped counting them). With the guest kept on the wire's face those were 9 of 13 and 9 of 11. Most of the measurements are loose, and a bare face can be far more reactive than a real one.", "doubts": ["Some of these results are doubtful; see the notes after them."], "with_the_guest_on_the_face_of_the_wire": {"form": "added, 1.9 Å beyond the outermost plane of the face of Cu", "r²SCAN": {"guest_to_neighbours_A": {"Cu": [2.36, 2.36, 2.36]}, "largest_move_of_the_host_A": 0.12, "guest_Bader_charge_e": -0.55, "change_in_work_function_eV": 0.09, "segregation_energy_eV": -3.81}, "change_in_work_of_separation_eV_per_guest": {"r²SCAN": -2.77, "PBEsol": -2.55, "RPBE": -2.42}, "at_this_coverage": {"r²SCAN": {"J_m2": -0.57, "percent_of_the_clean_work": -16.4}}, "agreement": "The methods agree on the sign. In r²SCAN, PBEsol and RPBE it lowers the work of this parting, which isn't the easiest. They span 0.35 eV, or 13% of the largest."}, "with_the_guest_on_the_face_of_the_other_material": {"form": "added, 1.8 Å beyond the outermost plane of the face of Ta", "r²SCAN": {"guest_to_neighbours_A": {"Ta": [2.53, 2.53, 2.91, 2.94]}, "largest_move_of_the_host_A": 0.11, "guest_Bader_charge_e": -0.73, "change_in_work_function_eV": -0.2, "segregation_energy_eV": -5.18}, "change_in_work_of_separation_eV_per_guest": {"r²SCAN": -4.14, "PBEsol": -3.9, "RPBE": -3.71}, "at_this_coverage": {"r²SCAN": {"J_m2": -0.86, "percent_of_the_clean_work": -24.5}}, "agreement": "The methods agree on the sign. In r²SCAN, PBEsol and RPBE it lowers the work of separation of the interface. They span 0.43 eV, or 10% of the largest."}, "notes_on_the_results": {"doubts": ["The clean Cu parts more easily within itself, so this isn't where the joint would break, and its own atoms may also gain by staying on the other face."]}}, "structure": {"about": "The lowest form at the interface, relaxed in r²SCAN, in Å, from the guest outwards. The interface is normal to z.", "cell": [[7.585, 4.379, 0.0], [-2.528, 8.758, 0.0], [0.913, 1.747, 23.986]], "atoms": "Cl 0.00 0.00 0.00; Cu -2.02 0.53 -1.00; Cu -0.93 -2.14 -0.58; Ta 1.48 0.94 1.65; Ta 0.43 -1.80 1.73; Ta -2.00 -0.05 1.59; Cu 1.99 -1.84 -0.57; Cu -0.60 2.63 -1.01; Cu 0.56 -1.17 -2.74; Cu 1.83 2.49 -0.79; Cu 3.10 0.44 -0.64; Cu -0.67 1.08 -2.97; Ta -0.96 2.68 1.54; Cu 1.82 1.04 -2.81; Cu -1.95 -1.14 -2.83; Cu -3.29 -1.70 -0.75; Ta -0.25 0.47 3.90; Cu 0.76 -3.96 -0.53; Ta 3.63 -0.88 1.65; Cu -3.06 2.65 -0.64; Cu 3.08 -1.11 -2.71; Ta -2.91 -2.67 1.63; Cu -0.70 -3.36 -2.70; Cu 0.63 3.26 -2.95; Cu -4.40 0.41 -0.76; Cu -3.24 1.10 -2.93; Ta 2.43 3.55 1.56; Ta 2.03 -1.29 3.97; Ta 2.63 -3.49 1.62; Cu 1.84 -3.31 -2.74; Ta -1.26 -2.17 3.95; Ta -0.64 -4.37 1.66; Cu -2.08 -4.20 -0.59; Cu 0.74 4.62 -0.80; Cu -1.97 3.27 -2.86; Ta -4.20 1.79 1.60; Cu 4.41 -1.96 -0.69; Cu -0.70 -0.43 -4.90; Ta 0.77 3.09 3.86; Ta -2.52 2.20 3.88; Ta 3.05 1.34 3.94; Cu 1.80 -0.43 -4.83; Ta -3.54 -0.42 3.90; Cu 0.59 1.78 -4.96; Cu 3.10 3.27 -2.86; Cu -3.23 -3.31 -2.74; Cu 0.53 -2.63 -4.81; Cu -1.97 1.80 -4.95; Ta 1.01 -3.94 3.94; Cu -1.99 -2.62 -4.85; Cu -3.22 -0.41 -4.92; Cu 3.09 1.78 -4.88; Cu 3.06 -2.60 -4.84; Cu -0.71 3.98 -4.89; Cu 1.85 5.46 -2.86; Ta 1.40 0.92 6.22; Cu -1.97 -5.51 -2.76; Ta -1.89 0.04 6.20; Ta 0.39 -1.71 6.27; Cu 1.85 3.99 -4.95; Ta -2.27 -4.80 3.95; Ta -0.88 2.67 6.19; Cu -0.74 -4.80 -4.85; Cu -4.51 1.79 -4.91; Cu 0.55 0.30 -6.97; Ta 1.77 5.72 3.91; Cu -0.74 -1.89 -6.93; Cu -1.97 0.31 -6.98; Ta 3.67 -0.85 6.27; Cu 1.77 -1.89 -6.89; Ta -2.90 -2.60 6.25; Cu -0.71 2.50 -6.98; Ta 2.41 3.54 6.19; Cu -3.27 -4.80 -4.81; Cu 3.05 0.30 -6.90; Ta -0.63 -4.33 6.26; Cu 1.83 2.51 -7.00; Ta -4.16 1.80 6.21; Cu -3.25 -1.88 -6.95; Cu 0.51 -4.08 -6.91; Cu -3.26 2.50 -6.95; Ta 0.14 5.29 6.24; Cu -2.02 -4.08 -6.90; Cu -4.50 0.31 -6.98; Cu 4.30 -1.89 -6.91; Cu 0.53 4.68 -6.94; Ta -0.25 0.53 8.51; Ta 2.03 -1.27 8.56; Ta -1.26 -2.10 8.57; Ta 0.78 3.12 8.49; Cu 0.51 -1.17 -9.01; Ta -2.50 2.24 8.47; Ta 3.02 1.36 8.51; Cu -0.73 1.03 -9.06; Ta -3.55 -0.39 8.47; Cu 1.80 1.04 -9.05; Cu -2.01 -1.15 -9.03; Ta 1.05 -3.90 8.52; Cu 3.01 -1.17 -8.93; Cu 0.54 3.21 -9.03; Cu -0.77 -3.37 -8.97; Cu -3.25 1.02 -9.04; Cu 1.75 -3.38 -8.94; Cu -2.01 3.19 -8.98; Ta -2.23 -4.78 8.58; Cu -3.29 -3.34 -8.97; Cu -4.51 -1.15 -9.08; Ta 1.81 5.72 8.52; Cu 1.78 5.39 -8.98; Cu -2.03 -5.56 -8.95; Cu 0.23 -0.30 10.90; Cu -2.20 -0.10 10.69; Cu -1.02 2.10 10.71; Cu 1.44 1.91 10.78; Cu -0.76 -0.46 -11.12; Cu 2.70 -0.14 10.87; Cu 1.32 -2.45 10.88; Cu 1.79 -0.43 -11.08; Cu 0.50 1.72 -11.14; Cu 0.51 -2.67 -11.02; Cu -1.11 -2.45 11.08; Cu -2.03 1.74 -11.13; Cu -2.03 -2.62 -11.03; Cu -3.85 1.92 10.69; Cu 0.10 4.29 10.79; Cu 2.99 -2.65 -10.94; Cu -3.28 -0.42 -11.20; Cu 4.08 2.10 10.77; Cu 3.05 1.78 -11.16; Cu -0.78 3.91 -11.03; Cu 2.58 4.11 10.71; Cu 3.80 -2.27 10.93; Cu -2.56 4.08 10.78; Cu 1.74 3.91 -11.12; Cu -0.76 -4.89 -10.98; Cu -4.57 1.70 -11.03; Cu 5.11 -0.14 11.09; Cu -3.32 -4.81 -10.93"}, "run_times": ["relaxations with the learned potential PET-MAD, which propose the guest's sites, 3 runs (108 to 138 atoms): 149 to 575 s each on 16 vCPUs (AMD EPYC).", "r²SCAN relaxation, 15 runs (108 to 139 atoms): 95 to 963 s each on 8 vCPUs (AMD EPYC, Intel Xeon).", "r²SCAN single point, with a search for lower electronic states, in the DFT code, 8 runs (108 to 138 atoms): 354 to 1,985 s each on 16 vCPUs (AMD EPYC).", "r²SCAN single point, with a search for lower electronic states, in the DFT code, 5 runs (108 to 139 atoms): 31 to 109 s each on one H200.", "PBEsol stresses of the perfect crystal, for its lattice, in the DFT code (1 atoms): 4 s on 16 vCPUs (AMD EPYC).", "PBEsol single point, with a search for lower electronic states, in the DFT code, 2 runs (108 atoms): 428 to 451 s each on 8 vCPUs (AMD EPYC).", "RPBE stresses of the perfect crystal, for its lattice, in the DFT code (1 atoms): 5 s on 16 vCPUs (AMD EPYC).", "RPBE single point, with a search for lower electronic states, in the DFT code, 2 runs (108 atoms): 426 to 662 s each on 8 vCPUs (AMD EPYC).", "PBEsol single point, with a search for lower electronic states, in the DFT code, 6 runs (138 to 139 atoms): 26 to 43 s each on one H200.", "RPBE single point, with a search for lower electronic states, in the DFT code, 6 runs (138 to 139 atoms): 37 to 43 s each on one H200.", "r²SCAN relaxation, 6 runs (138 to 139 atoms): 15 to 31 s each on one H200.", "r²SCAN single point, with a search for lower electronic states, in the DFT code (138 atoms): 87 s on one H100."]}